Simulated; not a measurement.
{"formula": "CdS", "space_group": "F-43m", "property": "a dopant's or impurity's charge states, levels and formation energy", "of": {"defect": "Pt on Cd's site"}, "series": ["Guests on Cd's site in CdS (F-43m)", "Pt on Cd's site in different crystals"], "results": {"r²SCAN": {"method": {"name": "r²SCAN supercell at one k-point, searched from several starting structures in PBEsol, corrected for its size, and set against HSE06's band edges, with the energies of the states that are stable or nearly so from a larger supercell of 128 atoms", "program": "VASP 6.6.1 for the supercells and the alignment of the band edges, and our DFT code for the host's permittivities, gap in HSE06 and competing phases, with our own scripts for the search, the relaxations and the size correction", "known_error": "As it's run here, against 33 measured levels of 4d and 5d metals on a site (21 in Si or Ge), this method was 0.18 eV off on average, or 14% of the gap (35% at worst), and mostly too high, where guessing mid-gap is 26% off. Any that it didn't find in the gap (5) count as at its edge. That passed our mark. The tests of the method as it's run here weren't blind: the calculation, and our rules for which values count, were refined after results on those cases had been seen, though nothing was fitted to them. Formation energies were checked only for 8 interstitial 3d metals in Si, and were 0.43 eV (16%) from measured ones on average, and mostly too low.", "formation_energies": "They are VASP's, all raised by 0.05 eV, which is our DFT code's difference from it on single points at a charge of 0, each with its own elements. That is because VASP's PAW files here are lighter."}, "values": {"host_band_gap_in_HSE06_eV": 2.11, "stable_charges": [1, 0, -1], "transition_levels": [{"charges": "+1/0", "above_valence_band_eV": 0.95, "below_conduction_band_eV": 1.16}, {"charges": "0/-1", "above_valence_band_eV": 1.76, "below_conduction_band_eV": 0.34}], "formation_energy_with_fermi_level_at_valence_band_top_eV": {"+3": 1.75, "+2": 1.49, "+1": 1.47, "0": 2.42, "-1": 4.18, "-2": 6.7}, "formation_energy_with_fermi_level_in_mid_gap_eV": 2.42, "growth_for_these_energies": {"favours_the_defect": "most", "chemical_potentials_from_elements_at_0_K_eV": {"Pt": -0.14, "Cd": -0.66}, "in_equilibrium_with": ["solid PtS from the Materials Project"]}, "unpaired_electrons": {"+1": null, "0": 2, "-1": 1}}, "bader_charges": {"method": "Bader's partition of r²SCAN's density in our DFT code, on VASP's structures and spins, in units of e. They are usually much smaller than formal charges.", "by_the_cell's_charge": {"+1": {"guest": 0.45, "atom_that_it_replaces": 0.94, "nearest_neighbours": [{"element": "S", "count": 4, "mean_charge": -0.72, "in_the_perfect_crystal": -0.94}]}, "0": {"guest": 0.33, "atom_that_it_replaces": 0.94, "nearest_neighbours": [{"element": "S", "count": 4, "mean_charge": -0.78, "in_the_perfect_crystal": -0.94}]}, "−1": {"guest": 0.08, "atom_that_it_replaces": 0.94, "nearest_neighbours": [{"element": "S", "count": 3, "mean_charge": -0.8, "in_the_perfect_crystal": -0.94}]}}}, "second_code": {"method": "Our DFT code repeated the stable states in r²SCAN as single points on VASP's structures and spins, with its own PAW files and its own energies of the elements. It then searched each for a lower electronic state, with the spin free and the atoms held. The structures, the band edges, any change in a larger supercell and any hydrogen-like estimate are taken from the first calculation, so those aren't checked.", "levels_above_valence_band": {"(+1/0)": {"VASP_eV": 0.95, "dft_eV": 0.96, "difference_as_percent_of_the_gap": 0.5}, "(0/−1)": {"VASP_eV": 1.76, "dft_eV": 1.76, "difference_as_percent_of_the_gap": -0.2}}, "formation_energy_from_the_elements_in_mid_gap": {"VASP_eV": 2.89, "dft_eV": 2.94, "difference_as_percent": 1.8}, "search_by_charge": {"+1": "It found no state more than 0.05 eV lower.", "0": "It found no state more than 0.05 eV lower.", "−1": "It found no state more than 0.05 eV lower."}}}, "HSE06": {"method": {"name": "HSE06 supercell at one k-point, with the atoms relaxed from where r²SCAN left them after a search in PBEsol, and corrected for its size, with r²SCAN's changes of energy in a larger supercell of 128 atoms", "program": "Our DFT code, after the semilocal runs in VASP 6.6.1, with our own scripts for the search, the relaxations and the size correction", "known_error": "As it's run here, against 33 measured levels of 4d and 5d metals on a site (21 in Si or Ge), this method was 0.12 eV off on average, or 10% of the gap (32% at worst), and mostly too high, where guessing mid-gap is 26% off. Any that it didn't find in the gap (6) count as at its edge. That passed our mark. The tests of the method as it's run here weren't blind: the calculation, and our rules for which values count, were refined after results on those cases had been seen, though nothing was fitted to them."}, "values": {"host_band_gap_eV": 2.11, "stable_charges": [1, 0, -1], "transition_levels": [{"charges": "+1/0", "above_valence_band_eV": 0.84, "below_conduction_band_eV": 1.26}, {"charges": "0/-1", "above_valence_band_eV": 1.74, "below_conduction_band_eV": 0.37}], "capture_of_a_carrier": {"charge_before": 1, "captures": "electron", "zero_phonon_line_eV": 1.26, "relaxation_energy_eV": 0.25, "mean_phonon_energy_meV": 37, "huang_rhys_factor": null, "classical_barrier_to_nonradiative_capture_eV": 1.0, "emission_peak_if_radiative_eV": 1.01, "emission_width_at_300_K_eV": 0.29}}}, "DD-RSH-CAM": {"method": {"name": "DD-RSH-CAM supercell at one k-point, with the atoms relaxed from where r²SCAN left them after a search in PBEsol, and corrected for its size, with r²SCAN's changes of energy in a larger supercell of 128 atoms", "program": "Our DFT code, after the semilocal runs in VASP 6.6.1, with our own scripts for the search, the relaxations and the size correction", "known_error": "As it's run here, against 31 measured levels of 4d and 5d metals on a site (21 in Si or Ge), this method was 0.17 eV off on average, or 13% of the gap (32% at worst), and mostly too high, where guessing mid-gap is 25% off. Any that it didn't find in the gap (6) count as at its edge. That passed our mark. It gave no value for 2 more. The tests of the method as it's run here weren't blind: the calculation, and our rules for which values count, were refined after results on those cases had been seen, though nothing was fitted to them."}, "values": {"host_band_gap_eV": 2.68, "stable_charges": [1, 0, -1], "transition_levels": [{"charges": "+1/0", "above_valence_band_eV": 1.11, "below_conduction_band_eV": 1.57}, {"charges": "0/-1", "above_valence_band_eV": 2.15, "below_conduction_band_eV": 0.53}], "capture_of_a_carrier": {"charge_before": 1, "captures": "electron", "zero_phonon_line_eV": 1.57, "relaxation_energy_eV": 0.31, "mean_phonon_energy_meV": 35, "huang_rhys_factor": null, "classical_barrier_to_nonradiative_capture_eV": 1.28, "emission_peak_if_radiative_eV": 1.26, "emission_width_at_300_K_eV": 0.32}}}}, "formation_energy_from_the_elements_in_mid_gap": {"about": "The guest comes from its element at 0 K, and any atom that it replaces returns to its own, so no compound limits their chemical potentials. The Fermi level is in the middle of HSE06's gap, and each method has its own lowest charge there. The elements have r²SCAN's structures and magnetic orders in each method, but for weak moments and moves worth under 0.05 eV, and any change that r²SCAN found in a larger supercell is added in each. Unless it's noted otherwise, the r²SCAN and rev-vdW-DF2 values are VASP's, shifted by our DFT code's difference from it on single points in r²SCAN. The HSE06 value comes from the same code and supercells as its levels, with no dispersion forces. The rev-vdW-DF2 value comes from single points in VASP on r²SCAN's structures and spins, at each charge within 0.5 eV of the lowest in r²SCAN. HSE06's and rev-vdW-DF2's formation energies haven't been checked against measurements. HSE06's value rests on elemental Pt, and a hybrid is poorly suited to a metal with partly filled d bands.", "r²SCAN": {"program": "VASP, shifted towards our DFT code", "charge": 0, "energy_eV": 2.94}, "HSE06": {"program": "our DFT code", "charge": 0, "energy_eV": 2.74, "by_charge_with_fermi_level_at_valence_band_top_eV": {"+1": 1.89, "0": 2.74, "−1": 4.48}}, "rev-vdW-DF2": {"program": "VASP, shifted towards our DFT code", "charge": 0, "energy_eV": 2.85}, "agreement": {"on_the_sign": "they agree", "spread_eV": 0.2, "spread_as_percent_of_the_mean_size": 7}}, "explaining_quantities": {"about": "These are for the first supercell, and the charges that came out stable, except those whose energy is only an estimate. Each functional relaxes from the last one's structure, and stops once it's predicted to gain under 8 meV more (16 in r²SCAN, after its first step), so distances may be a few hundredths of an Å off its own minimum, or still the last one's. One k-point can split bonds that should be equal, by as much as 6% for a soft centre in a narrow gap, and so a splitting of that size doesn't show a real distortion. A guest's move off its site may be false too. Orbitals are Kohn–Sham ones at the supercell's one k-point, which misses the band edges, and count from that functional's own valence-band top with no correction for the cell's charge, so they aren't transition levels. The nearest atoms needn't all be bonded.", "host_band_edges_on_r²SCAN's_structure_with_the_mean_potentials_aligned": {"r²SCAN": {"valence_band_top_eV": 0.0, "conduction_band_bottom_eV": 1.53}, "HSE06": {"valence_band_top_eV": -0.39, "conduction_band_bottom_eV": 1.72}}, "host_static_permittivity_in_r²SCAN_principal_values": [9.1, 9.1, 9.1], "r²SCAN": {"moments_and_shares": "within VASP's atomic spheres", "nearest_atoms_of_the_replaced_atom_Å": {"S": [2.54, 2.54, 2.55, 2.55]}, "by_charge": {"+1": {"is_settled": false, "no_atom_moved_in_this_functional": true, "nearest_atoms_Å": {"S": [2.36, 2.37, 2.37, 2.37]}, "guest_off_its_site_Å": 0.05, "largest_move_of_a_host_atom_Å": 0.21, "the_cell's_moment_μB": 3, "moment_on_the_guest_μB": 1.24, "highest_filled_orbital": {"eV": 0.15, "percent_on_the_guest": 28}, "lowest_empty_orbital": {"eV": 0.79, "percent_on_the_guest": 58}}, "0": {"nearest_atoms_Å": {"S": [2.38, 2.38, 2.46, 2.46]}, "guest_off_its_site_Å": 0.27, "largest_move_of_a_host_atom_Å": 0.26, "the_cell's_moment_μB": 2, "moment_on_the_guest_μB": 0.99, "highest_filled_orbital": {"eV": 0.5, "percent_on_the_guest": 58}, "lowest_empty_orbital": {"eV": 1.43, "percent_on_the_guest": 63}}, "-1": {"nearest_atoms_Å": {"S": [2.31, 2.31, 2.44, 3.22]}, "guest_off_its_site_Å": 0.85, "largest_move_of_a_host_atom_Å": 0.37, "the_cell's_moment_μB": 1, "moment_on_the_guest_μB": 0.53, "highest_filled_orbital": {"eV": 0.94, "percent_on_the_guest": 56}, "lowest_empty_orbital": {"eV": 1.92, "percent_on_the_guest": 64}}}}, "HSE06": {"moments_and_shares": "Hirshfeld's and Voronoi's, in our DFT code", "nearest_atoms_of_the_replaced_atom_Å": {"S": [2.54, 2.54, 2.55, 2.55]}, "by_charge": {"+1": {"nearest_atoms_Å": {"S": [2.39, 2.39, 2.39, 2.39]}, "guest_off_its_site_Å": 0.03, "largest_move_of_a_host_atom_Å": 0.17, "the_cell's_moment_μB": 3, "moment_on_the_guest_μB": 1.41, "highest_filled_orbital": {"eV": 0.05, "percent_on_the_guest": 14}, "lowest_empty_orbital": {"eV": 1.42, "percent_on_the_guest": 44}}, "0": {"no_atom_moved_in_this_functional": true, "nearest_atoms_Å": {"S": [2.38, 2.38, 2.46, 2.46]}, "guest_off_its_site_Å": 0.27, "largest_move_of_a_host_atom_Å": 0.26, "the_cell's_moment_μB": 2, "moment_on_the_guest_μB": 1.12, "highest_filled_orbital": {"eV": 0.38, "percent_on_the_guest": 31}, "lowest_empty_orbital": {"eV": 2.17, "percent_on_the_guest": 49}}, "-1": {"nearest_atoms_Å": {"S": [2.31, 2.32, 2.46, 3.26]}, "guest_off_its_site_Å": 0.84, "largest_move_of_a_host_atom_Å": 0.34, "the_cell's_moment_μB": 1, "moment_on_the_guest_μB": 0.61, "highest_filled_orbital": {"eV": 0.96, "percent_on_the_guest": 41}, "lowest_empty_orbital": {"eV": 2.78, "percent_on_the_guest": 42}}}}, "DD-RSH-CAM": {"moments_and_shares": "Hirshfeld's and Voronoi's, in our DFT code", "nearest_atoms_of_the_replaced_atom_Å": {"S": [2.54, 2.54, 2.55, 2.55]}, "by_charge": {"+1": {"nearest_atoms_Å": {"S": [2.39, 2.39, 2.39, 2.39]}, "guest_off_its_site_Å": 0.03, "largest_move_of_a_host_atom_Å": 0.17, "the_cell's_moment_μB": 3, "moment_on_the_guest_μB": 1.48, "highest_filled_orbital": {"eV": -0.04, "percent_on_the_guest": 8}, "lowest_empty_orbital": {"eV": 2.11, "percent_on_the_guest": 45}}, "0": {"nearest_atoms_Å": {"S": [2.4, 2.41, 2.47, 2.47]}, "guest_off_its_site_Å": 0.26, "largest_move_of_a_host_atom_Å": 0.24, "the_cell's_moment_μB": 2, "moment_on_the_guest_μB": 1.23, "highest_filled_orbital": {"eV": 0.27, "percent_on_the_guest": 34}, "lowest_empty_orbital": {"eV": 2.97, "percent_on_the_guest": 50}}, "-1": {"nearest_atoms_Å": {"S": [2.33, 2.33, 2.47, 3.26]}, "guest_off_its_site_Å": 0.84, "largest_move_of_a_host_atom_Å": 0.33, "the_cell's_moment_μB": 1, "moment_on_the_guest_μB": 0.67, "highest_filled_orbital": {"eV": 0.91, "percent_on_the_guest": 38}, "lowest_empty_orbital": {"eV": 3.58, "percent_on_the_guest": 23}}}}}, "structure": {"host": {"relaxed_in": "r²SCAN", "relaxed_by": "our DFT code", "cell": {"a": 5.878}, "sites": [["Cd", "4a", 0, 0, 0], ["S", "4c", 0.25, 0.25, 0.25]], "starting_structure": "a measured one from the Crystallography Open Database"}, "defect_in_r²SCAN": {"supercell_vectors_Å": [[-8.816, 0.0, 8.816], [0.0, 8.816, 8.816], [-8.816, 8.816, 0.0]], "the_16_nearest_atoms_from_the_guest_by_charge_Å": {"+1, not settled": [["S", 1.38, -1.33, -1.38], ["S", -1.39, -1.33, 1.38], ["S", -1.35, 1.4, -1.35], ["S", 1.35, 1.41, 1.35], ["Cd", 2.94, -2.89, 0.02], ["Cd", 0.01, -2.89, 2.94], ["Cd", -0.02, -2.89, -2.95], ["Cd", -2.95, -2.89, -0.02], ["Cd", 2.93, 0.05, 2.93], ["Cd", -2.93, 0.05, -2.93], ["Cd", 2.94, 0.08, -2.94], ["Cd", -2.94, 0.08, 2.94], ["Cd", -0.03, 2.99, 2.93], ["Cd", 2.93, 2.99, -0.03], ["Cd", 0.02, 2.99, -2.93], ["Cd", -2.93, 2.99, 0.02]], "0": [["S", 1.51, 1.05, 1.51], ["S", -1.51, 1.06, -1.51], ["S", 1.34, -1.57, -1.33], ["S", -1.33, -1.57, 1.34], ["Cd", 2.94, 2.62, 0.05], ["Cd", 0.04, 2.62, 2.94], ["Cd", -2.94, 2.63, -0.05], ["Cd", -0.05, 2.63, -2.95], ["Cd", -2.9, -0.26, 2.91], ["Cd", 2.9, -0.26, -2.9], ["Cd", -3.0, -0.33, -3.0], ["Cd", -2.88, -3.13, 0.01], ["Cd", 0.01, -3.13, -2.89], ["Cd", 3.0, -0.33, 3.0], ["Cd", 2.89, -3.13, 0.0], ["Cd", 0.0, -3.14, 2.89]], "-1": [["S", 1.78, 0.64, 1.32], ["S", -1.32, 0.64, -1.79], ["S", -1.05, -1.93, 1.05], ["S", 1.69, -2.15, -1.69], ["Cd", -2.65, 2.14, -0.25], ["Cd", 0.24, 2.14, 2.65], ["Cd", -2.63, -0.72, 2.62], ["Cd", 3.19, 2.11, -0.22], ["Cd", 0.22, 2.12, -3.2], ["S", -1.21, 3.65, 1.2], ["S", 1.71, 3.57, -1.71], ["Cd", 3.26, -0.84, 2.7], ["Cd", -2.7, -0.84, -3.27], ["Cd", 0.24, -3.55, 2.55], ["Cd", -2.55, -3.55, -0.25], ["S", -4.19, 0.73, 1.22]]}}}, "notes": {"on all the methods": ["Charges from +4 to −2 were calculated, in a supercell of 54 atoms whose images lie 12.5 Å apart. There, at one mean-value k-point, away from Γ, VASP relaxed 64 defect structures with PBEsol, and then, with r²SCAN, the best at each charge that the defect held. A relaxation stops, often at its first step in the second functional, once it is predicted to gain under 4 meV more in the first or 8 meV in the second (16 after its first step), and that gain is counted. One that runs out of steps may have up to 50 meV left. The size correction (after Kumagai and Oba) uses a static permittivity of 9.1. Of the structures in PBEsol, 28 began from random distortions, at charges of +3, +2, +1, 0 and −1. Where PBEsol left other forms near the best there, the lowest few were relaxed in r²SCAN too. Last, six in PBEsol began from the best structure of a nearby charge, which led to a lower state at a charge of −2. That stage, with its finds carried to nearby charges, lowered the first supercell's own state by 0.11 eV at −2.", "Only the nearest neighbours are listed, so longer bonds may be left out.", "Every value leaves out spin–orbit coupling, which in r²SCAN narrows the host's gap by 0.02 eV (1%). It is strong in the 5d shell of Pt, so any level or spin that involves that shell is less sure.", "The host was relaxed with its symmetry kept. On a coarser k-mesh that both codes took, VASP's gap with the supercell's PAW files differs from our DFT code's in HSE06 by −0.006 eV (−0.3%), and in DD-RSH-CAM by +0.008 eV (+0.3%).", "DD-RSH-CAM's share of exact exchange comes from the electronic permittivity in r²SCAN, and wasn't made self-consistent. Fitted to the screening in the random-phase approximation on r²SCAN's bands, its inverse range is 1.23 Å⁻¹.", "The search can still miss a lower structure. In 91 settled defects of a random sample, twelve further random starting structures at each charge that they held lowered the least energy at some Fermi level by over 0.1 eV in 11, in r²SCAN's first supercell. The median of those falls was 0.4 eV (17% of the gap), and the largest 1.9 eV. Counting unstable charges too, 27 of 424 states fell by over 0.1 eV. This record's values include no such further random structures.", "At a charge of −2, the search's last stage replaced its earlier state, for a gain of under 0.5 eV. That earlier state could still be the lower in a larger supercell or a hybrid.", "To scale any error here, 0.1 eV is 4.7% of this crystal's gap in HSE06. The tests and other runs of ours that the methods' notes cite mostly used earlier builds of the programs."], "on r²SCAN": ["Aligned by the mean electrostatic potential, HSE06's valence-band top lies 0.39 eV below r²SCAN's, and its conduction-band bottom 0.19 eV above r²SCAN's, whose gap is 1.53 eV with the supercell's settings. Unless it is said below, a deep level stays put while those edges move, so its depth changes by that edge's shift.", "With r²SCAN, VASP also relaxed the states that are stable or nearly so in a larger supercell, of 128 atoms whose images lie 16.6 Å apart, and corrected them likewise. That changed their energies by +0.06 eV at +2, −0.04 eV at +1, +0.04 eV at 0 and +0.05 eV at −1. One more state was run in that cell, but at a charge of +3, a carrier that was held in the first cell didn't stay localised there by our test, which can be too strict, so its energy is less sure. The results include those changes, while the structures and the relaxation that follows a capture are the first cell's. Any other charge takes the change of the nearest one that was repeated. Counting from the valence-band top, the first cell alone gave (+2/+1) at 0.08 eV; (+1/0) at 0.87 eV; (0/−1) at 1.76 eV.", "At a charge of +1, with three unpaired electrons and 54% of the atoms' spin on one Pt, it has 4 S at 2.37 Å, where Cd had 4 S at 2.55 Å. At a charge of 0, with two unpaired electrons and 64% of the atoms' spin on one Pt, it has 4 S at 2.38 to 2.46 Å, where Cd had 4 S at 2.55 Å, and lies 0.3 Å off the site. At a charge of −1, with one unpaired electron and 69% of the atoms' spin on one Pt, it has 3 S at 2.31 to 2.44 Å, where Cd had 4 S at 2.55 Å (of which 1 S is now 3.22 Å away), and lies 0.9 Å off the site.", "At a charge of −2 it or the atoms near it can rearrange, but the best such structure that was found misses being stable by 0.41 eV where it comes nearest: it has 2 S at 2.27 Å, where Cd had 4 S at 2.55 Å (of which 2 S are now 3.09 to 3.41 Å away), and lies 1.3 Å off the site.", "The atoms then move, by 5.3 amu^½ Å in mass-weighted distance, and give 0.22 eV to phonons, so the emission peaks at 0.94 eV. Of that relaxation, 0.12 eV is the correction for the cell's size, mostly for the ions' polarisation beyond it. The motion and its forces are only those within the cell. By the forces that set off that motion, the phonons' mean energy is 41 meV. That makes the band 0.22 eV wide at half its height in the cold, and 0.27 eV at 300 K. The two states' parabolas cross 1.0 eV up, which is the classical barrier to capture without light. Any error in HSE06's gap passes into these energies. The two charges' structures weren't found in matching places and orientations, and copies that are alike in the crystal can differ in energy in this supercell at its one k-point. So the final state was relaxed again from its copy nearest the initial structure, and ended 0.21 eV higher. The forces lead towards that copy, so the relaxation and distance above are to it. Stiff modes rule the phonons' mean energy, and far softer ones the atoms' motion, so that Huang–Rhys factor can't be trusted. This isn't the light of a transition within Pt's own d or f shells, which wasn't calculated. In our tests of an earlier version of this method in GaN, emission peaks were 0.15 to 0.9 eV too low, or 4 to 26% of its gap.", "Where Pt has a partly filled d or f shell, its levels are less sure, since r²SCAN misplaces such a shell. The spin isn't settled, since in the first supercell, with one unpaired electron the charge of +1 lies only about 0.11 eV higher than with three.", "With the Fermi level at the valence-band top, the formation energy is 2.48 eV at a charge of +4. By these runs that charge is never stable, and in a larger cell the defect may not keep it.", "The size correction reaches 1.6 eV in the first supercell, so the energy at a charge of +3 is less sure.", "The chemical potentials rest on energies at 0 K in r²SCAN, by our DFT code, of the elements, the host and any competing phases, each relaxed within its symmetry and searched for lower magnetic states in small cells. Those phases were picked from lists of known and predicted crystals by earlier calculations and learned potentials' estimates, so one may have been missed. Unmeasured cells that seem to be only the host with a little of the guest weren't counted.", "The formation energy depends only on the difference between the two chemical potentials, and other pairs may give the same."], "on HSE06": ["Our DFT code then relaxed the perfect cell and nine of the defect's structures in HSE06, on the same lattice. The perfect cell's atoms hardly moved. The valence-band top is the perfect cell's highest level, moved by HSE06's step from its k-point to the true top, and the gap of 2.1 eV is HSE06's by our DFT code.", "At each structure's end our DFT code searched for a lower electronic state, with the net spin free. The atoms were held in that search, so it can miss a state that is lower only once they have moved. For the states that count it found none more than 0.03 eV lower.", "With r²SCAN, VASP also relaxed the states that are stable or nearly so in a larger supercell, of 128 atoms whose images lie 16.6 Å apart, and corrected them likewise. That changed their energies by +0.06 eV at +2, −0.04 eV at +1, +0.04 eV at 0 and +0.05 eV at −1. One more state was run in that cell, but at a charge of +3, a carrier that was held in the first cell didn't stay localised there by our test, which can be too strict, so its energy is less sure. HSE06 wasn't run in that cell, and its energies at those charges are given the same changes. Any other charge takes the change of the nearest one that was repeated.", "As the Fermi level rises through the gap, the defect's charge goes from +1 to 0, then −1. (+1/0) lies 0.84 eV above the valence-band top and 1.26 eV below the conduction-band bottom. (0/−1) lies 1.74 eV above the valence-band top and 0.37 eV below the conduction-band bottom.", "Counting from the valence-band top, the study from r²SCAN's energies, in the same gap, has (+1/0) at 0.95 eV; (0/−1) at 1.76 eV.", "At a charge of +1, with three unpaired electrons and 47% of the atoms' spin on one Pt, it has 4 S at 2.39 Å, where Cd had 4 S at 2.55 Å. At a charge of 0, with two unpaired electrons and 56% of the atoms' spin on one Pt, it has 4 S at 2.38 to 2.46 Å, where Cd had 4 S at 2.55 Å, and lies 0.3 Å off the site. At a charge of −1, with one unpaired electron and 61% of the atoms' spin on one Pt, it has 3 S at 2.31 to 2.46 Å, where Cd had 4 S at 2.55 Å (of which 1 S is now 3.26 Å away), and lies 0.8 Å off the site.", "At a charge of −2 it can rearrange, but the best such structure that was found misses being stable by 0.49 eV where it comes nearest: it has 2 S at 2.27 Å, where Cd had 4 S at 2.55 Å (of which 2 S are now 3.27 to 3.50 Å away), and lies 1.3 Å off the site.", "The defect's own relaxation in HSE06 gained 0.14 eV at +4, 0.07 eV at +3, 0.03 eV at +2, 0.01 eV at +1, 0.00 eV at 0, 0.01 eV at −1 and 0.04 eV at −2.", "At a charge of +1 the defect can capture an electron from the conduction-band bottom, which frees 1.26 eV. Of that relaxation, 0.12 eV is the correction for the cell's size, mostly for the ions' polarisation beyond it. The motion and its forces are only those within the cell. By the forces that set off that motion, the phonons' mean energy is 37 meV. That makes the band 0.23 eV wide at half its height in the cold, and 0.29 eV at 300 K. The two states' parabolas cross 1.0 eV up, which is the classical barrier to capture without light. Any error in HSE06's gap passes into these energies. The two charges' structures weren't found in matching places and orientations, and copies that are alike in the crystal can differ in energy in this supercell at its one k-point. So the final state was relaxed again from its copy nearest the initial structure, and ended 0.17 eV higher. The forces lead towards that copy, so the relaxation and distance above are to it. Stiff modes rule the phonons' mean energy, and far softer ones the atoms' motion, so that Huang–Rhys factor can't be trusted. This isn't the light of a transition within Pt's own d or f shells, which wasn't calculated. This hybrid's light, as it's calculated here, wasn't checked against measurement.", "Where Pt has a partly filled d or f shell, its levels are less sure, since its starting structures and spins come from semilocal functionals, and a hybrid too can misplace such a shell."], "on DD-RSH-CAM": ["Our DFT code then relaxed the perfect cell and nine of the defect's structures in DD-RSH-CAM, on the same lattice. The perfect cell's atoms hardly moved. The valence-band top is the perfect cell's highest level, moved by DD-RSH-CAM's step from its k-point to the true top, and the gap of 2.7 eV is DD-RSH-CAM's by our DFT code. DD-RSH-CAM's share of exact exchange falls from 100% at short range to 18% at long range, which is the inverse of the crystal's electronic permittivity, and is half way between at 0.4 Å.", "At each structure's end our DFT code searched for a lower electronic state, with the net spin free. The atoms were held in that search, so it can miss a state that is lower only once they have moved. For the states that count it found none more than 0.03 eV lower.", "With r²SCAN, VASP also relaxed the states that are stable or nearly so in a larger supercell, of 128 atoms whose images lie 16.6 Å apart, and corrected them likewise. That changed their energies by +0.06 eV at +2, −0.04 eV at +1, +0.04 eV at 0 and +0.05 eV at −1. One more state was run in that cell, but at a charge of +3, a carrier that was held in the first cell didn't stay localised there by our test, which can be too strict, so its energy is less sure. DD-RSH-CAM wasn't run in that cell, and its energies at those charges are given the same changes. Any other charge takes the change of the nearest one that was repeated.", "As the Fermi level rises through the gap, the defect's charge goes from +1 to 0, then −1. (+1/0) lies 1.11 eV above the valence-band top and 1.57 eV below the conduction-band bottom. (0/−1) lies 2.15 eV above the valence-band top and 0.53 eV below the conduction-band bottom.", "Counting from the valence-band top, the study from r²SCAN's energies, in HSE06's gap of 2.1 eV, has (+1/0) at 0.95 eV; (0/−1) at 1.76 eV.", "At a charge of +1, with three unpaired electrons and 49% of the atoms' spin on one Pt, it has 4 S at 2.39 Å, where Cd had 4 S at 2.55 Å. At a charge of 0, with two unpaired electrons and 61% of the atoms' spin on one Pt, it has 4 S at 2.40 to 2.47 Å, where Cd had 4 S at 2.55 Å, and lies 0.3 Å off the site. At a charge of −1, with one unpaired electron and 67% of the atoms' spin on one Pt, it has 3 S at 2.33 to 2.47 Å, where Cd had 4 S at 2.55 Å (of which 1 S is now 3.26 Å away), and lies 0.8 Å off the site.", "At a charge of −2 it can rearrange, but the best such structure that was found misses being stable by 0.39 eV where it comes nearest: it has 2 S at 2.27 Å, where Cd had 4 S at 2.55 Å (of which 2 S are now 3.29 to 3.48 Å away), and lies 1.3 Å off the site.", "The defect's own relaxation in DD-RSH-CAM gained 0.21 eV at +4, 0.11 eV at +3, 0.06 eV at +2, 0.01 eV at +1, 0.01 eV at 0, 0.01 eV at −1 and 0.04 eV at −2.", "At a charge of +1 the defect can capture an electron from the conduction-band bottom, which frees 1.57 eV. The atoms then move, by 5.3 amu^½ Å in mass-weighted distance, and give 0.31 eV to phonons, so the emission peaks at 1.26 eV. Of that relaxation, 0.12 eV is the correction for the cell's size, mostly for the ions' polarisation beyond it. The motion and its forces are only those within the cell. By the forces that set off that motion, the phonons' mean energy is 35 meV. That makes the band 0.25 eV wide at half its height in the cold, and 0.32 eV at 300 K. The two states' parabolas cross 1.3 eV up, which is the classical barrier to capture without light. Any error in DD-RSH-CAM's gap passes into these energies. The two charges' structures weren't found in matching places and orientations, and copies that are alike in the crystal can differ in energy in this supercell at its one k-point. So the final state was relaxed again from its copy nearest the initial structure, and ended 0.15 eV higher. The forces lead towards that copy, so the relaxation and distance above are to it. Stiff modes rule the phonons' mean energy, and far softer ones the atoms' motion, so that Huang–Rhys factor can't be trusted. This isn't the light of a transition within Pt's own d or f shells, which wasn't calculated. This hybrid's light, as it's calculated here, wasn't checked against measurement.", "Where Pt has a partly filled d or f shell, its levels are less sure, since its starting structures and spins come from semilocal functionals, and a hybrid too can misplace such a shell."]}, "run_times": ["HSE06 single point, with a search for lower states, in our DFT code, 2 runs (54 atoms): 259 to 773 s each on 8 vCPUs (AMD EPYC).", "HSE06 relaxation, with a search for lower states, in our DFT code, 11 runs (54 atoms): 117 to 2,633 s each on 8 vCPUs (AMD EPYC, Intel Xeon).", "HSE06 band edges of the host in our DFT code (2 atoms): 27 s on 16 vCPUs (Intel Xeon).", "DD-RSH-CAM single point, with a search for lower states, in our DFT code, 2 runs (54 atoms): 482 to 1,320 s each on 8 vCPUs (AMD EPYC, Intel Xeon).", "DD-RSH-CAM relaxation, with a search for lower states, in our DFT code, 11 runs (54 atoms): 222 to 3,800 s each on 8 vCPUs (AMD EPYC, Intel Xeon).", "DD-RSH-CAM band edges of the host in our DFT code (2 atoms): 34 s on 16 vCPUs (Intel Xeon).", "HSE06 single point of a reference in our DFT code, 2 runs (1 to 2 atoms): 9 to 24 s each on 8 vCPUs (AMD EPYC).", "r²SCAN single point, with a search for lower states, in our DFT code, 4 runs (54 atoms): 58 to 247 s each on 8 vCPUs (AMD EPYC, Intel Xeon).", "r²SCAN single point of a reference in our DFT code, 2 runs (1 to 2 atoms): 3 to 6 s each on 8 vCPUs (AMD EPYC, Intel Xeon)."]}